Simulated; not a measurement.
{"formula": "P3N5", "space_group": "C2/c", "property": "relaxed structure and formation energy", "method": {"name": "r²SCAN", "program": "dft", "known_error": "On compounds other than oxides and halides in our tests, it missed measured formation enthalpies by 0.06 eV per atom and volumes by 1.6% on average. Its competing phases and elements may have used any of our builds. Put on one zero, their energies agreed within 0.13 meV per atom in nine of ten, but about one magnetic run in fifty ended in another state."}, "notes": ["A learned potential took the relaxation's first steps, and DFT finished it. No distortion of lower symmetry was looked for, except any that an order of spins or orbitals brings, so the crystal may be unstable against one.", "The hull is built from a list of measured and predicted phases of these elements, in the same method. Most of those were relaxed by a learned potential and then loosely by DFT, which in a few left the potential's cell as it was.", "A label such as P1 counts that element's sites, in the structure's order.", "The formation energy is relative to black P (measured enthalpies usually start from red P or else from white P, which lies higher) and N₂ molecules.", "The gap in r²SCAN is typically 20 to 30% too narrow, by our tests."], "structure": {"cell": {"a": 8.132, "b": 5.862, "c": 9.183, "beta": 115.73}, "sites": [["P", "4e", 0, 0.4825, 0.25], ["P", "8f", 0.134, 0.2041, 0.0551], ["N", "4a", 0, 0, 0], ["N", "8f", 0.1315, 0.3612, 0.1914], ["N", "8f", 0.1448, 0.3554, 0.9001]], "relaxed_in": "r²SCAN", "before_relaxation": {"source": "a measured one from the Crystallography Open Database", "space_group": "Cc", "cell": {"a": 8.121, "b": 5.834, "c": 9.16, "beta": 115.81}, "sites": [["P", "4a", 0, 0.0182, 0], ["P", "4a", 0.135, 0.2924, 0.804], ["P", "4a", 0.364, 0.2, 0.691], ["N", "4a", 0.13, 0.119, 0.934], ["N", "4a", 0.144, 0.135, 0.652], ["N", "4a", 0.358, 0.351, 0.853], ["N", "4a", 0.371, 0.341, 0.55], ["N", "4a", 0.491, 0.003, 0.231]]}}, "values": {"formation_energy_eV_per_atom": -0.422, "energy_above_hull_meV_per_atom": 0, "cohesive_energy_eV_per_atom": 4.68, "band_gap_eV": 4.15, "gap_is_direct": false, "least_direct_gap_eV": 4.41, "density_g_per_cm3": 2.74, "volume_Å3_per_atom": 12.32, "magnetic_order": "none", "dimensions_of_bonding": 3, "is_polar": false, "nearest_neighbours_Å": {"P–N": 1.55}, "neighbours": {"P1": "4 N (2 at 1.56 and 2 at 1.67 Å)", "P2": "4 N at 1.55 to 1.71 Å", "N1": "2 P at 1.55 Å (180° apart)", "N2": "2 P at 1.56 Å (143° apart)", "N3": "3 P (1 at 1.67, 1 at 1.70 and 1 at 1.71 Å)"}, "lowest_mixture_of_other_formulas": [{"formula": "P4N7", "space_group": "P2_1/c", "share_of_atoms": 0.982, "formation_energy_eV_per_atom": -0.268, "structure_is_from": "the Materials Project"}, {"formula": "P", "share_of_atoms": 0.018}], "energy_above_that_mixture_meV_per_atom": -158}, "measured": ["Measured at an unlisted temperature, in space group Cc: a = 8.121 Å, b = 5.834 Å, c = 9.160 Å and β = 115.81° (Horstmann et al., Zeitschrift für anorganische und allgemeine Chemie, 1998; COD 6000643). The relaxed volume is 0.9% larger. The relaxed crystal is more symmetric than the measured one: its cell's shape differs by strains of up to 0.2%, and its atoms are displaced by up to 0.13 Å.", "Measured on P3N5 (γ, Imm2): density 3.65 g/cm³.", "Measured on P3N5 (phase not stated): formation enthalpy -71.4 kcal/mol (relative to white phosphorus).", "Measured on P3N5 (phase not stated): formation enthalpy -71.4 kcal/mol, or -0.387 eV/atom (298 K).", "Measured on P3N5 (phase not stated): formation enthalpy -298 kJ/mol.", "Measured on P3N5 (amorphous): optical gap 5.1 eV (film, approximate value).", "Measured on P3N5 (Imm2): volume 9.25 Å³/atom (diffraction)."], "notes_on_the_results": {"notes": ["The crystal's relaxation began in space group Cc with 16 atoms in the primitive cell, and ended within 0.03 Å of the higher symmetry of space group C2/c.", "Through its 4 N, P1 shares corners with 6 P (P–N–P 128 to 143°). Through its 4 N, P2 shares an edge with 1 P, and corners with 4 P (P–N–P 128 to 180°).", "Another structure of this formula, a measured one (COD 1531676) in space group Imm2, lies 88 meV per atom above the crystal.", "The relaxed crystal is itself among the listed phases, one from the Materials Project, and the Materials Project or the COD lists a sample in its space group.", "No moments survive from a start with parallel spins.", "The band gap is indirect, from Γ to the zone-boundary point k = (0.5, 0.5, 0). The least direct gap lies at the zone-boundary point k = (0.5, 0.5, 0). Here k is in the reciprocal axes of the conventional cell."]}, "run_times": {"relaxation_and_ground_state": ["r²SCAN single point (16 atoms, 50 k-points, spin-polarised): 16 s on 4 vCPUs (AMD EPYC).", "r²SCAN relaxation, 3 runs (16 atoms): from 8 s to 12 s (both of those: 50 k-points, 7 steps) on 16 vCPUs (AMD EPYC), summing to 28 s.", "r²SCAN single point with band energies (16 atoms, 50 k-points, bands at 119 k-points): 11 s on 16 vCPUs (AMD EPYC).", "r²SCAN single point with band energies, 2 runs (16 atoms, 50 k-points): 11 s (bands at 15 k-points) and 15 s (bands at 28 k-points) on 4 vCPUs (AMD EPYC).", "Together these used 13 vCPU-minutes."]}}